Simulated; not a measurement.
{"formula": "ScZr2Ni4Ge2Si2", "space_group": "Immm", "property": "relaxed structure and formation energy", "method": {"name": "r²SCAN", "program": "dft", "known_error": "On alloys and other crystals with few anions or none in our tests, it missed measured formation enthalpies by 0.05 eV per atom and volumes by 1.5% on average. Its competing phases and elements may have used any of our builds. Put on one zero, their energies agreed within 0.13 meV per atom in nine of ten, but about one magnetic run in fifty ended in another state."}, "notes": ["A learned potential took the relaxation's first steps, and DFT finished it. No distortion of lower symmetry was looked for, except any that an order of spins or orbitals brings, so the crystal may be unstable against one.", "The hull is built from a list of measured and predicted phases of these elements, in the same method. Most of those were relaxed by a learned potential and then loosely by DFT, which in a few left the potential's cell as it was.", "In our tests the cohesive energies of 22 transition metals missed by 0.4 eV per atom on average, and a compound carries its elements' errors in proportion.", "The states at the Fermi level are averaged over about 0.1 eV.", "Our list of phases has no other structure of this formula, so none was compared."], "structure": {"cell": {"a": 3.867, "b": 6.423, "c": 12.882}, "sites": [["Sc", "2a", 0, 0, 0], ["Zr", "4j", 0.5, 0, 0.3715], ["Ni", "8l", 0, 0.3012, 0.3183], ["Ge", "4h", 0, 0.2013, 0.5], ["Si", "4i", 0, 0, 0.2143]], "relaxed_in": "r²SCAN", "before_relaxation": {"source": "a calculated one from the Open Quantum Materials Database", "space_group": "Immm", "cell": {"a": 3.891, "b": 6.47, "c": 12.946}, "sites": [["Sc", "2a", 0, 0, 0], ["Zr", "4j", 0.5, 0, 0.3723], ["Ni", "8l", 0, 0.3014, 0.3193], ["Ge", "4h", 0, 0.2012, 0.5], ["Si", "4i", 0, 0, 0.2143]]}}, "values": {"formation_energy_eV_per_atom": -0.858, "energy_above_hull_meV_per_atom": 2, "cohesive_energy_eV_per_atom": 5.5, "band_gap_eV": 0.0, "states_at_fermi_level_per_eV_per_atom": 0.57, "unenhanced_sommerfeld_coefficient_mJ_per_K2_per_mol_of_atoms": 1.34, "density_g_per_cm3": 6.89, "volume_Å3_per_atom": 14.55, "magnetic_order": "none", "dimensions_of_bonding": 3, "is_polar": false, "nearest_neighbours_Å": {"Ni–Si": 2.35, "Ni–Ge": 2.43, "Sc–Ge": 2.72, "Zr–Ni": 2.76}, "neighbours": {"Sc": "4 Ge at 2.72 Å, 2 Si at 2.76 Å, 8 Ni at 3.29 Å and 4 Zr at 3.61 Å", "Zr": "6 Ni (2 at 2.76 and 4 at 2.82 Å), 2 Si at 2.80 Å, 4 Ge at 2.85 Å, 1 Zr at 3.31 Å and 2 Sc at 3.61 Å [2 more Si at 3.40 Å]", "Ni": "3 Si at 2.35 Å, 1 Ge at 2.43 Å, 3 Ni (1 at 2.55 and 2 at 2.70 Å) and 3 Zr (1 at 2.76 and 2 at 2.82 Å)", "Ge": "2 Ni at 2.43 Å, 1 Ge at 2.59 Å, 2 Sc at 2.72 Å and 4 Zr at 2.85 Å", "Si": "6 Ni at 2.35 Å, 1 Sc at 2.76 Å and 2 Zr at 2.80 Å"}, "shortest_distances_of_other_pairs_Å": {"Si–Si": 3.86, "Sc–Sc": 3.87, "Ge–Si": 3.88}, "lowest_mixture_of_other_formulas": [{"formula": "Zr3Ni4Ge2Si2", "space_group": "Immm", "share_of_atoms": 0.667, "formation_energy_eV_per_atom": -0.864, "structure_is_from": "OQMD"}, {"formula": "Sc3Ni4Ge2Si2", "space_group": "Immm", "share_of_atoms": 0.333, "formation_energy_eV_per_atom": -0.853, "structure_is_from": "OQMD"}], "energy_above_that_mixture_meV_per_atom": 2}, "notes_on_the_results": {"notes": ["The formation energy is relative to hcp Sc (ferromagnetic in r²SCAN, unlike the real metal; the moments lower that metal by about 40 meV per Sc atom), ω-Zr (lower in r²SCAN than its usual form), ferromagnetic fcc Ni, diamond Ge and diamond Si.", "No lower state came from starting with parallel or opposed spins."]}, "run_times": {"relaxation_and_ground_state": ["The learned potential PET-OMat, first guess at the structure, which DFT may not use (11 atoms): 10 s on 4 vCPUs (AMD EPYC).", "r²SCAN single point, 7 runs (11 atoms): from 15 s (72 k-points, spin-polarised) to 27 s (192 k-points, spin-polarised, light settings) on 4 vCPUs (AMD EPYC), summing to 2.5 min.", "r²SCAN single point, 4 runs: from 5 s (11 atoms, 648 k-points) to 21 s (22 atoms, 96 k-points, spin-polarised, light settings) on 16 vCPUs (AMD EPYC), summing to 50 s.", "r²SCAN relaxation (11 atoms, 240 k-points, 5 steps): 10 s on 16 vCPUs (AMD EPYC).", "r²SCAN single point with band energies (11 atoms, 288 k-points, bands at 210 k-points): 9 s on 16 vCPUs (AMD EPYC).", "Together these used 29 vCPU-minutes."]}}